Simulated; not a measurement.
{"formula": "LaNpCl6", "space_group": "P-6", "property": "Mössbauer parameters", "of": {"nucleus": "237Np"}, "method": {"name": "r²SCAN", "program": "dft", "known_error": "In our tests its isomer shifts missed 6 measured ones by 6 mm/s on average, of a range of 92."}, "notes": ["The parameters are for atoms at rest. They are calculated with harder PAW data than usual. Velocities are for the γ ray of 59.54 keV. They are calculated without the U, on the structure and in the magnetic order that r²SCAN+U gave. The coupling is eQVzz, for the ground level's tabulated quadrupole moment Q of +3886 mb (Stone, IAEA, INDC(NDS)-0833, 2021).", "The isomer shift is against NpAl₂, from the density at the nucleus by a straight line that is fitted to the measured shifts of 6 sites. So few sites, of which only one is in a metal, make the known error itself unsure. The one of Np(VI) was missed by 16 mm/s when it was left out of the fit. We haven't compared this nucleus's calculated couplings with measured ones.", "Spin–orbit coupling is left out, which can move the gradients at and beside Np. In our tests it moved some heavy elements' by next to nothing, and Bi's in Bi₂Se₃ by over half.", "The gradients are those of the magnetic state, whose order, uneven filling of the orbitals or slight distortion can give a site a gradient or an asymmetry that the structure's symmetry forbids.", "The remaining notes are on the crystal's structure and ground state.", "The ground state's moments on neptunium are the spins alone, without the orbital moments that spin–orbit coupling brings. The real moments on neptunium, and their order, may be quite different, or they may vanish.", "With spin–orbit coupling a gap in r²SCAN+U is usually too narrow, so it needn't be nearer the real one than the gap without.", "r²SCAN+U can choose the wrong magnetic order, or give one to a crystal that really has none."], "caution": "The crystal's structure or ground state is in some doubt; see the notes after the results.", "values": {"sites": {"Np": {"isomer_shift_mm_per_s": 35, "quadrupole_coupling_mm_per_s": null}}}, "structure": {"cell": {"a": 7.511, "c": 4.343}, "sites": [["La", "1a", 0, 0, 0], ["Np", "1d", "1/3", "2/3", 0.5], ["Cl", "3j", 0.0575, 0.4219, 0], ["Cl", "3k", 0.2785, 0.2505, 0.5]], "relaxed_in": "r²SCAN+U (U = 1 eV on Np)", "starting_structure": "a calculated one from the Open Quantum Materials Database"}, "ground_state": {"method": "r²SCAN+U", "program": "dft", "energy_above_hull_meV_per_atom": 1, "magnetic_order": "ferromagnetic", "kind_of_order_is_decided_in_this_method": false}, "notes_on_the_results": {"notes": ["At Np the calculation gives a quadrupole coupling eQVzz of −15.96 mm/s, from Vzz = −8.16 along c and η = 0, with Vzz in 10²¹ V/m².", "No quadrupole coupling is given as a value, since the f shell may be partly filled, and this calculation can't be relied on for which of its orbitals are filled.", "No hyperfine field is given, since at Np it usually comes mostly from the 5f electrons' orbital moment, which needs spin–orbit coupling.", "The remaining notes are on the crystal's structure and ground state.", "The magnetic order is undecided, since the lowest states are too close to rank with confidence.", "The gap depends on the order: in r²SCAN+U and on the same k-points, another state, with opposed spins and no net moment, has a gap that is 0.13 eV wider.", "An order of the f orbitals shifts atoms by up to 0.02 Å, which is averaged out in the structure that is given.", "The electrons with a U may settle in several states, and this is the lowest that a search found in this cell."]}, "run_times": {"this_property": ["r²SCAN single point, 2 runs (8 atoms, spin-polarised): 42 s (45 k-points) and 1.8 min (225 k-points) on 4 vCPUs (Intel Xeon).", "r²SCAN single point with electric field gradients (8 atoms, 225 k-points, spin-polarised, 800 eV cutoff): 4.3 min on 4 vCPUs (Intel Xeon).", "Together these used 27 vCPU-minutes."]}}